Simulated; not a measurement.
{"formula": "Sr2Pt4InGe3", "space_group": "P-4m2", "property": "Bader charges", "method": {"name": "r²SCAN, with Bader's analysis of the density", "program": "our DFT code", "known_error": "In our tests on over 100 crystals, our DFT code's and VASP's mean charges of an element differed by 0.01 e in the median, and by about 0.3 e at most, in perchlorates, where our DFT code's match a calculation with all the electrons."}, "notes": ["Sites are numbered by element in the order of the structure's list, and are given only where an element's atoms differ by 0.05 e or more.", "A Bader charge is not an oxidation state: in a salt it's usually smaller, and in an alloy it also counts how the atoms share the space.", "Our own script averages the atoms' charges, and gives any maximum of the density on a bond between two like atoms of a non-metal or metalloid to those atoms.", "Electrons between the atoms, as in an electride, count as an atom's unless the density has a maximum there.", "The values leave out spin–orbit coupling."], "structure": {"cell": {"a": 4.437, "c": 10.396}, "sites": [["Sr", "2g", 0, 0.5, 0.2442], ["Pt", "1a", 0, 0, 0], ["Pt", "1b", 0.5, 0.5, 0], ["Pt", "2g", 0, 0.5, 0.6417], ["In", "1c", 0.5, 0.5, 0.5], ["Ge", "1d", 0, 0, 0.5], ["Ge", "2g", 0, 0.5, 0.8797]], "relaxed_in": "r²SCAN", "starting_structure": "a calculated one from the Alexandria database"}, "values": {"mean_charges_e": {"Sr": 1.44, "Pt": -1.07, "In": 0.6, "Ge": 0.27}, "charges_of_unlike_sites_e": {"Pt1": -0.86, "Pt2": -0.87, "Pt3": -1.29, "Ge1": 0.09, "Ge2": 0.36}, "mean_basin_volumes_Å3": {"Sr": 17.9, "Pt": 24.9, "In": 18.4, "Ge": 17.0}}, "ground_state": {"method": "r²SCAN", "program": "our DFT code", "energy_above_hull_meV_per_atom": 28, "magnetic_order": "none"}, "run_times": {"this_property": ["Our DFT code, r²SCAN single point with Bader charges (10 atoms, 432 k-points): 31 s on 4 vCPUs (AMD EPYC)."]}}